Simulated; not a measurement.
{"formula": "Sr3Ca4Zn", "space_group": "P4/mmm", "property": "relaxed structure and formation energy", "method": {"name": "r²SCAN", "program": "dft", "known_error": "On alloys and other crystals with few anions or none in our tests, it missed measured formation enthalpies by 0.05 eV per atom and volumes by 1.5% on average. Its competing phases and elements may have used any of our builds. Put on one zero, their energies agreed within 0.13 meV per atom in nine of ten, but about one magnetic run in fifty ended in another state."}, "notes": ["A learned potential took the relaxation's first steps, and DFT finished it. No distortion of lower symmetry was looked for, except any that an order of spins or orbitals brings, so the crystal may be unstable against one.", "The hull is built from a list of measured and predicted phases of these elements, in the same method. Most of those were relaxed by a learned potential and then loosely by DFT, which in a few left the potential's cell as it was.", "The states at the Fermi level are averaged over about 0.1 eV.", "A label such as Sr1 counts that element's sites, in the structure's order.", "The formation energy is relative to fcc Sr (ferromagnetic in r²SCAN, unlike the real metal; the moments lower that metal by about 8 meV per Sr atom), fcc Ca and hcp Zn.", "Our list of phases has no other structure of this formula, so none was compared."], "caution": "Some of these results are doubtful; see the notes after them.", "values": {"formation_energy_eV_per_atom": -0.029, "energy_above_hull_meV_per_atom": 41, "cohesive_energy_eV_per_atom": 1.93, "band_gap_eV": 0.0, "states_at_fermi_level_per_eV_per_atom": 0.75, "unenhanced_sommerfeld_coefficient_mJ_per_K2_per_mol_of_atoms": 1.78, "density_g_per_cm3": 2.38, "volume_Å3_per_atom": 42.59, "magnetic_order": "ferromagnetic", "kind_of_order_is_decided_in_this_method": false, "net_moment_μB_per_formula_unit": 0.52, "dimensions_of_bonding": 3, "is_polar": false, "nearest_neighbours_Å": {"Ca–Zn": 3.25, "Ca–Ca": 3.45, "Sr–Sr": 3.9}, "neighbours": {"Sr1": "4 Sr at 3.90 Å and 8 Ca at 4.19 Å [cuboctahedron]", "Sr2": "4 Sr at 3.90 Å and 8 Ca (4 at 4.19 and 4 at 4.21 Å) [cuboctahedron]", "Ca1": "4 Ca at 3.90 Å and 8 Sr at 4.19 Å [cuboctahedron]", "Ca2": "4 Zn at 3.25 Å, 5 Ca (1 at 3.45 and 4 at 3.90 Å) and 4 Sr at 4.21 Å", "Zn": "8 Ca at 3.25 Å [cube]"}, "shortest_distances_of_other_pairs_Å": {"Zn–Zn": 3.9}, "lowest_mixture_of_other_formulas": [{"formula": "Sr2Ca", "space_group": "P-3m1", "share_of_atoms": 0.562, "formation_energy_eV_per_atom": -0.01, "structure_is_from": "our own calculations"}, {"formula": "Ca2Zn", "space_group": "I4/mmm", "share_of_atoms": 0.375, "formation_energy_eV_per_atom": -0.171, "structure_is_by_analogy": true}, {"formula": "Ca", "share_of_atoms": 0.062}], "energy_above_that_mixture_meV_per_atom": 41}, "structure": {"cell": {"a": 3.897, "c": 22.437}, "sites": [["Sr", "1a", 0, 0, 0], ["Sr", "2g", 0, 0, 0.2813], ["Ca", "2h", 0.5, 0.5, 0.1405], ["Ca", "2h", 0.5, 0.5, 0.4232], ["Zn", "1b", 0, 0, 0.5]], "relaxed_in": "r²SCAN", "before_relaxation": {"source": "a calculated one from the Alexandria database", "space_group": "P4/mmm", "cell": {"a": 3.928, "c": 21.697}, "sites": [["Sr", "1a", 0, 0, 0], ["Sr", "2g", 0, 0, 0.2798], ["Ca", "2h", 0.5, 0.5, 0.1396], ["Ca", "2h", 0.5, 0.5, 0.4204], ["Zn", "1b", 0, 0, 0.5]]}}, "notes_on_the_results": {"notes": ["The magnetic order is undecided, since no order with opposed spins was tried. DFT often gives a metal weak moments that the real one lacks, so this one's may not be real."]}, "run_times": {"relaxation_and_ground_state": ["The learned potential PET-MAD, first guess at the structure, which DFT may not use (8 atoms): 10 s on 4 vCPUs (AMD EPYC).", "r²SCAN single point, 5 runs (8 atoms): from 8 s (98 k-points, light settings) to 44 s (32 k-points, spin-polarised) on 4 vCPUs (Intel Xeon), summing to 2.2 min.", "r²SCAN relaxation, 2 runs (8 atoms, spin-polarised, 5 steps): 23 s (128 k-points) and 62 s (324 k-points) on 16 vCPUs.", "r²SCAN single point with band energies (8 atoms, 324 k-points, bands at 77 k-points, spin-polarised): 21 s on 16 vCPUs (AMD EPYC).", "Together these used 38 vCPU-minutes."]}}